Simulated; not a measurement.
{"formula": "LuPtSb", "space_group": "F-43m", "property": "lattice thermal conductivity", "of": {"temperature_K": 300}, "method": {"name": "the phonons' Boltzmann equation with three-phonon, four-phonon and isotope scattering, and wave-like tunnelling between branches, on forces from r²SCAN", "program": "The DFT code, phono3py 4.13 and FourPhonon 1.3, with our own scripts for the force constants", "known_error": "In our test of r²SCAN near 300 K on 44 crystals that are bonded in three dimensions, it lay typically 13% above single crystals' measured values and 50% above polycrystals', and one in ten was off by a factor of 2."}, "notes": ["The crystal is taken as perfectly ordered, and any mixing of its elements on one kind of site, as in a solid solution, would usually lower the conductivity, and greatly if their masses differ widely.", "The conductivity is a mean over directions, for the perfect lattice as it is at 0 K, whether or not that survives to this temperature.", "The force constants were fitted to the forces in 78 randomly displaced supercells, without the long-range forces of Born charges, for which the crystal's gap in r²SCAN is too narrow.", "The strongest bonds set the cubic forces' share, which says little of a loosely held atom.", "The carriers' medians are weighted by the heat that each mode carries, and that of the free path needn't be the product of the other two. These medians follow whichever modes still carry the heat, so more scattering can raise them.", "Branches are counted from the lowest at each wavevector.", "The phonons' mesh has 4,913 wavevectors, and a listed mode's share of the heat is that of all its equivalent wavevectors together. The modes nearest Γ also stand for the longer waves that the mesh misses, so their shares, and those of the lowest frequencies, depend on the mesh.", "Tunnelling between branches is in the conductivity, and is left out of the shares of the heat and of the medians.", "The grains' walls are taken to scatter every phonon.", "Wavevectors q are in the reciprocal axes of the conventional cell.", "The values leave out spin–orbit coupling.", "The remaining notes are on the crystal's structure and ground state.", "With spin–orbit coupling a gap in r²SCAN is usually too narrow, so it needn't be nearer the real one than the gap without."], "caution": "The crystal's structure or ground state is in some doubt; see the notes after the results.", "structure": {"cell": {"a": 6.494}, "sites": [["Lu", "4a", 0, 0, 0], ["Pt", "4c", 0.25, 0.25, 0.25], ["Sb", "4b", 0.5, 0.5, 0.5]], "relaxed_in": "r²SCAN", "starting_structure": "a calculated one from the Materials Project"}, "values": {"conductivity_W_per_m_K": 7.8, "isotopically_pure_conductivity_W_per_m_K": 7.9, "conductivity_in_100_nm_grains_W_per_m_K": 5.1, "frequency_below_which_heat_is_carried_in_100_nm_grains_cm-1": {"50%": 69, "90%": 130}, "percent_of_heat_by_the_lowest_three_branches_in_100_nm_grains": 66, "lattice_thermal_diffusivity_mm2_per_s": 4.5, "isochoric_heat_capacity_MJ_per_m3_K": 1.76, "heat_carriers": {"median_free_path_nm": 36, "median_speed_km_per_s": 1.8, "median_lifetime_ps": 18, "percent_of_heat_capacity_that_carries_half_the_heat": 2.9}, "frequency_below_which_heat_is_carried_cm-1": {"50%": 56, "90%": 126}, "percent_of_heat_by_frequency_cm-1": {"0 to 20": 10, "20 to 40": 25, "40 to 60": 19, "60 to 80": 17, "80 to 100": 5, "100 to 120": 9, "120 to 140": 12, "over 140": 3}, "percent_of_heat_by_branch": {"1": 26, "2": 20, "3": 30, "4": 7, "5": 7, "6": 7, "7 to 9": 3}, "modes_that_carry_the_most_heat": [{"branch": 3, "at": "q = (2/17, 0, 0)", "equivalent_wavevectors": 6, "frequency_cm-1": 23, "speed_km_per_s": 3.8, "lifetime_ps": 170, "percent_of_heat": 4.0}, {"branch": 3, "at": "q = (1/17, 1/17, 1/17)", "equivalent_wavevectors": 8, "frequency_cm-1": 21, "speed_km_per_s": 4.0, "lifetime_ps": 93, "percent_of_heat": 3.4}, {"branch": 3, "at": "q = (3/17, 1/17, 1/17)", "equivalent_wavevectors": 24, "frequency_cm-1": 39, "speed_km_per_s": 3.7, "lifetime_ps": 47, "percent_of_heat": 3.1}, {"branch": 1, "at": "q = (1/17, 1/17, 1/17)", "equivalent_wavevectors": 8, "frequency_cm-1": 11, "speed_km_per_s": 2.0, "lifetime_ps": 260, "percent_of_heat": 2.5}, {"branch": 2, "at": "q = (1/17, 1/17, 1/17)", "equivalent_wavevectors": 8, "frequency_cm-1": 11, "speed_km_per_s": 2.0, "lifetime_ps": 260, "percent_of_heat": 2.5}, {"branch": 1, "at": "q = (2/17, 2/17, 0)", "equivalent_wavevectors": 12, "frequency_cm-1": 17, "speed_km_per_s": 2.0, "lifetime_ps": 220, "percent_of_heat": 2.3}, {"branch": 3, "at": "q = (2/17, 2/17, 0)", "equivalent_wavevectors": 12, "frequency_cm-1": 34, "speed_km_per_s": 3.8, "lifetime_ps": 42, "percent_of_heat": 1.6}, {"branch": 3, "at": "q = (5/17, 3/17, 1/17)", "equivalent_wavevectors": 48, "frequency_cm-1": 66, "speed_km_per_s": 3.0, "lifetime_ps": 21, "percent_of_heat": 1.6}], "heat_capacity_weighted_anharmonic_linewidth_percent_of_frequency": 0.69, "cubic_forces_at_classical_thermal_displacements_percent_of_harmonic": 16, "four_phonon_percent_of_heat_carrying_phonons_scattering": 8, "tunnelling_percent_of_conductivity": 1}, "ground_state": {"method": "r²SCAN", "program": "dft", "energy_above_hull_meV_per_atom": 0, "magnetic_order": "none"}, "notes_on_the_results": {"notes": ["The conductivity would be 10% higher without four-phonon scattering, and 1% higher in the relaxation-time approximation.", "Our own correction for the longest sound waves, which phono3py's mesh samples poorly, gives 7% of the conductivity.", "By the fitted force constants, the lowest optical mode at Γ is 134 cm⁻¹, with 60% of its kinetic energy on Pt, 21% on Sb and 19% on Lu; and the lowest mode of the waves that double the cell, at L, is 64 cm⁻¹, moving the atoms mostly across the wavevector, with 61% of its kinetic energy on Pt and 30% on Lu. A mode can be low because its atoms are heavy, so these shares needn't show which atom is held most loosely.", "A separate calculation of its harmonic spectrum, by frozen waves, found no imaginary mode at its own wavevectors.", "The remaining notes are on the crystal's structure and ground state.", "Without spin–orbit coupling, a narrow gap in r²SCAN of a compound of Sb, Te, Hg or Tl can be too wide as well as too narrow."]}, "run_times": {"this_property": ["Drawing of randomly displaced supercells: 1 s on 4 vCPUs (AMD EPYC).", "r²SCAN single point, 76 runs: from 13 s (27 atoms, 36 k-points) to 66 s (30 atoms, 80 k-points) on 16 vCPUs (AMD EPYC), summing to 32 min.", "r²SCAN single point, 6 runs (18 atoms, 36 k-points): 31 to 39 s each on 4 vCPUs (AMD EPYC), summing to 3.6 min.", "phono3py and FourPhonon, phonon Boltzmann transport with three-phonon scattering and randomly sampled four-phonon processes, after a fit of force constants to given forces (3 atoms, 4,913 three-phonon q-points): 82 s on 16 vCPUs (Intel Xeon).", "Together these used 9.1 vCPU-hours."]}}